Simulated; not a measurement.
{"formula": "CaMn(CO3)2", "space_group": "R-3", "property": "pair of antisites", "of": {"defect": "Ca and Mn on each other's sites", "charge": 0}, "method": {"name": "r²SCAN+U (U = 1.7 eV on Mn) supercell, relaxed in a fixed cell", "program": "dft", "known_error": "It wasn't checked against measurement; in our tests larger cells changed it by up to 0.52 eV, and may change it by more where the two atoms aren't neighbours or leave their sites."}, "notes": ["Two nearby atoms of unlike elements, from among Ca and Mn, were exchanged in an antiferromagnetic supercell of 120 atoms that repeats every 11.5 Å, and all atoms were relaxed in the fixed cell.", "Only the neutral defect was calculated, though in a crystal with a gap a charged one may cost less.", "The remaining notes are on the crystal's structure and ground state.", "In our tests on oxides of divalent Mn or Ni, the gap in r²SCAN with a U was mostly too narrow, by up to 1.8 eV.", "r²SCAN+U can choose the wrong magnetic order, or give one to a crystal that really has none."], "caution": "Some of these results are doubtful; see the notes after them.", "values": {"energy_to_exchange_two_nearby_atoms_eV": 0.25}, "structure": {"cell": {"a": 4.891, "c": 16.289}, "sites": [["Ca", "3a", 0, 0, 0], ["Mn", "3b", 0, 0, 0.5], ["C", "6c", 0, 0, 0.2454], ["O", "18f", 0.0195, 0.2722, 0.2462]], "relaxed_in": "r²SCAN+U (U = 1.7 eV on Mn)", "starting_structure": "a calculated one from the Open Quantum Materials Database"}, "ground_state": {"method": "r²SCAN+U", "program": "dft", "energy_above_hull_meV_per_atom": 0, "magnetic_order": "antiferromagnetic"}, "notes_on_the_results": {"notes": ["The pair is Ca–Mn (3.92 Å), whose exchange takes 0.25 eV.", "The mean distance to the atoms that were nearest to each site goes from 2.37 to 2.24 Å with Mn on Ca's site (6 O) and from 2.19 to 2.33 Å with Ca on Mn's site (6 O).", "The exchanged atoms' moments: Mn +4.3 μB, against +4.3 on its own site. Each is counted in a sphere whose size follows the atom's shortest bond, so part of a change can come from that. The crystal's gap in r²SCAN+U is 4.46 eV, and the swap leaves no level deep in it, and no free electrons or holes.", "With a U, electrons can settle in several states. Those beside the swap weren't fully searched, and no start moved an electron between atoms, so a lower state may have been missed.", "A learned potential (PET-OMat) gave DFT its first guess, and found no other low minimum by pushing the atoms around this pair, leaving aside any in which it goes back."]}, "run_times": {"this_property": ["The learned potential PET-OMat, relaxations of a supercell with an antisite pair (120 atoms, 1 defect position): 2.5 min on 16 vCPUs (AMD EPYC).", "r²SCAN+U relaxation in a fixed cell, 2 runs (120 atoms, 8 k-points, spin-polarised): 91 s (4 steps) and 2.3 min (6 steps) on 16 vCPUs (AMD EPYC).", "r²SCAN+U single point, 4 runs (spin-polarised): from 7 s (20 atoms, 48 k-points) to 2.5 min (120 atoms, 18 k-points) on 16 vCPUs (AMD EPYC), summing to 3.9 min.", "Together these used 2.7 vCPU-hours.", "Its runs, timed or not, include those on the perfect crystal."]}}